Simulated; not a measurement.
{"formula": "BaMn2As2", "space_group": "I4/mmm", "property": "band gap and magnetic moments under pressure", "method": {"name": "r²SCAN, from cells of slightly less and more volume with the shape and atoms relaxed, at 0 K", "program": "dft", "known_error": "In our tests of r²SCAN on nine mostly stiff crystals without moments, the gap's dE/d ln V was on average 1.0 eV from the measured one and its dE/dP 7 meV per GPa, though a soft crystal's error per GPa can be many times that, and those tests say nothing of a magnet's slopes."}, "notes": ["The remaining notes are on the crystal's structure and ground state.", "r²SCAN can choose the wrong magnetic order, or give one to a crystal that really has none."], "caution": "The crystal's structure or ground state is in some doubt; see the notes after the results.", "values": {"gap_slope_with_pressure_meV_per_GPa": -54.6, "gap_slope_with_log_volume_eV": 2.72, "least_direct_gap_slope_with_log_volume_eV": 1.77, "log_moment_slope_with_log_volume": 0.32, "hydrostatic_bulk_modulus_GPa": 49.8}, "structure": {"cell": {"a": 4.162, "c": 13.491}, "sites": [["Ba", "2a", 0, 0, 0], ["Mn", "4d", 0, 0.5, 0.25], ["As", "4e", 0, 0, 0.3593]], "relaxed_in": "r²SCAN", "starting_structure": "a calculated one from the Materials Project"}, "ground_state": {"method": "r²SCAN", "program": "dft", "energy_above_hull_meV_per_atom": 0, "band_gap_eV": 0.59, "magnetic_order": "antiferromagnetic"}, "notes_on_the_results": {"notes": ["With 2% less and more volume (steps of 0.02 in ln V), and the shape and atoms relaxed, in the same magnetic order, the pressure changes by +1.04 and −0.95 GPa, which is a bulk modulus of 49.8 GPa. Each 1% of volume changes a by 0.31% and c by 0.38%.", "The r²SCAN gap changes by −55 meV when squeezed and by +54 meV when stretched, so dE/d ln V is 2.72 eV and dE/dP is −54.6 meV per GPa.", "The least direct gap changes by −36 meV when squeezed and by +35 meV when stretched, so its dE/d ln V is 1.77 eV and its dE/dP is −35.6 meV per GPa.", "The integral of the spin density's size, which is 1.77 μB per atom, changes by −0.66% when squeezed and by +0.63% when stretched, so d ln m/d ln V is 0.32.", "The remaining notes are on the crystal's structure and ground state.", "Without a U, the gap in r²SCAN of a compound with moments on an open d shell can be several times too narrow."]}, "run_times": {"this_property": ["r²SCAN relaxation in a fixed cell, 5 runs (5 atoms, 400 k-points, spin-polarised): from 8 s (1 step) to 15 s (3 steps) on 16 vCPUs (AMD EPYC), summing to 56 s.", "r²SCAN single point with band energies, 3 runs (5 atoms, 400 k-points, bands at 41 k-points, spin-polarised): 21 to 23 s each on 4 vCPUs (AMD EPYC), summing to 65 s.", "Together these used 19 vCPU-minutes."]}}